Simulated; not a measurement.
{"formula": "Zr3Ni12Ga", "space_group": "P4/mmm", "property": "relaxed structure and formation energy", "method": {"name": "r²SCAN", "program": "dft", "known_error": "On magnetic metals in our tests, it missed measured formation enthalpies by 0.08 eV per atom and volumes by 2% on average. Its competing phases and elements may have used any of our builds. Put on one zero, their energies agreed within 0.13 meV per atom in nine of ten, but about one magnetic run in fifty ended in another state."}, "notes": ["A learned potential took the relaxation's first steps, and DFT finished it. No distortion of lower symmetry was looked for, except any that an order of spins or orbitals brings, so the crystal may be unstable against one.", "The hull is built from a list of measured and predicted phases of these elements, in the same method. Most of those were relaxed by a learned potential and then loosely by DFT, which in a few left the potential's cell as it was.", "In our tests the cohesive energies of 22 transition metals missed by 0.4 eV per atom on average, and a compound carries its elements' errors in proportion.", "The states at the Fermi level are averaged over about 0.1 eV.", "A label such as Zr1 counts that element's sites, in the structure's order.", "The formation energy is relative to ω-Zr (lower in r²SCAN than its usual form), ferromagnetic fcc Ni and α-Ga.", "Our list of phases has no other structure of this formula, so none was compared."], "caution": "Some of these results are doubtful; see the notes after them.", "values": {"formation_energy_eV_per_atom": -0.382, "energy_above_hull_meV_per_atom": 19, "cohesive_energy_eV_per_atom": 5.12, "band_gap_eV": 0.0, "states_at_fermi_level_per_eV_per_atom": 0.34, "unenhanced_sommerfeld_coefficient_mJ_per_K2_per_mol_of_atoms": 0.8, "density_g_per_cm3": 8.8, "volume_Å3_per_atom": 12.36, "magnetic_order": "ferromagnetic", "kind_of_order_is_decided_in_this_method": false, "net_moment_μB_per_formula_unit": 0.24, "dimensions_of_bonding": 3, "is_polar": false, "nearest_neighbours_Å": {"Ni–Ga": 2.48, "Ni–Ni": 2.48, "Zr–Ni": 2.6}, "neighbours": {"Zr1 and Zr2": "12 Ni at 2.60 to 2.65 Å [cuboctahedron]", "Ni1, Ni3 and Ni4": "4 Zr at 2.61 to 2.65 Å and 8 Ni at 2.61 to 2.63 Å [cuboctahedron]", "Ni2": "8 Ni at 2.48 Å and 4 Ga at 2.61 Å [cuboctahedron]", "Ni5": "8 Ni (2 at 2.48, 4 at 2.61 and 2 at 2.63 Å), 2 Ga at 2.48 Å and 2 Zr at 2.60 Å [cuboctahedron]", "Ga": "12 Ni (8 at 2.48 and 4 at 2.61 Å) [cuboctahedron]"}, "shortest_distances_of_other_pairs_Å": {"Zr–Ga": 3.5, "Zr–Zr": 3.69, "Ga–Ga": 3.69}, "lowest_mixture_of_other_formulas": [{"formula": "ZrNi3", "space_group": "P6_3/mmc", "share_of_atoms": 0.75, "formation_energy_eV_per_atom": -0.441, "structure_is_from": "the Materials Project"}, {"formula": "Ni3Ga", "space_group": "Pm-3m", "share_of_atoms": 0.25, "formation_energy_eV_per_atom": -0.278, "structure_is_from": "the Materials Project"}], "energy_above_that_mixture_meV_per_atom": 19}, "structure": {"cell": {"a": 3.693, "c": 14.505}, "sites": [["Zr", "1a", 0, 0, 0], ["Zr", "2g", 0, 0, 0.259], ["Ni", "1c", 0.5, 0.5, 0], ["Ni", "1d", 0.5, 0.5, 0.5], ["Ni", "2h", 0.5, 0.5, 0.2563], ["Ni", "4i", 0, 0.5, 0.1282], ["Ni", "4i", 0, 0.5, 0.3856], ["Ga", "1b", 0, 0, 0.5]], "relaxed_in": "r²SCAN", "before_relaxation": {"source": "a calculated one from the Alexandria database", "space_group": "P4/mmm", "cell": {"a": 3.729, "c": 14.737}, "sites": [["Zr", "1a", 0, 0, 0], ["Zr", "2g", 0, 0, 0.2587], ["Ni", "1c", 0.5, 0.5, 0], ["Ni", "1d", 0.5, 0.5, 0.5], ["Ni", "2h", 0.5, 0.5, 0.2554], ["Ni", "4i", 0, 0.5, 0.1279], ["Ni", "4i", 0, 0.5, 0.3847], ["Ga", "1b", 0, 0, 0.5]]}}, "notes_on_the_results": {"notes": ["The relaxed crystal is itself among the listed phases, one from Alexandria.", "The magnetic order is undecided, since the lowest states are too close to rank with confidence. DFT often gives a metal weak moments that the real one lacks, so this one's may not be real."]}, "run_times": {"relaxation_and_ground_state": ["The learned potential PET-OMat, first guess at the structure, which DFT may not use (16 atoms): 11 s on 4 vCPUs (Intel Xeon).", "r²SCAN single point, 5 runs (16 atoms): from 23 s (196 k-points, light settings) to 51 s (196 k-points, spin-polarised, light settings) on 4 vCPUs (Intel Xeon), summing to 3.0 min.", "r²SCAN single point, 8 runs: from 7 s (16 atoms, 256 k-points, spin-polarised, light settings) to 45 s (32 atoms, 98 k-points, spin-polarised, light settings) on 16 vCPUs, summing to 3.2 min.", "r²SCAN relaxation (16 atoms, 196 k-points, spin-polarised, 6 steps): 14 s on 16 vCPUs (AMD EPYC).", "r²SCAN single point with band energies (16 atoms, 1,176 k-points, bands at 123 k-points, spin-polarised): 36 s on 16 vCPUs (AMD EPYC).", "Together these used 77 vCPU-minutes."]}}